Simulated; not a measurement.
{"title": "the dangling bond of (*Ge)₂(*SiH)Ge• taking F from PF₅, on Si₀.₅Ge₀.₅(100)-(2×1), with one H on each dimer atom", "sort": "a dangling bond's halogenation", "process": "chemical etching, by neutral molecules or atoms in a vacuum, with no ions, light or solvent", "equation": "(*Ge)₂(*SiH)Ge• + PF₅(g) → (*Ge)₂(*SiH)GeF + PF₄(g)", "notation": "A star marks an atom that is bound to the rest of the solid, a dot a dangling bond, and (g) one molecule or atom in the gas.", "surface": "Si₀.₅Ge₀.₅(100)-(2×1), with one H on each dimer atom. On the reacting Ge atom, H was taken off, which leaves a dangling bond.", "molecules": ["PF₅, phosphorus pentafluoride"], "series": [{"series": "A dangling bond takes a halogen from a molecule (the surface: Si₀.₅Ge₀.₅(100)-(2×1), with one H on each dimer atom; the site: 1; the atom's end groups: none; the atom's bonds to the solid: 3)", "what_changes": "the etchant", "here": "PF₅"}, {"series": "A dangling bond takes a halogen from a molecule (the etchant: PF₅; the atom's end groups: none; the atom's bonds to the solid: 3)", "what_changes": "the surface and its site", "here": "Si₀.₅Ge₀.₅(100)-(2×1), with one H on each dimer atom; site 1; (*Ge)₂(*SiH)Ge"}], "method": {"slab": "The slab was cut from the bulk crystal, with 7 atomic layers and an H-capped back. The lowest 2 layers and their H are held. For this record DFT relaxed all but the 32 held atoms of the slab's 79 (Ge₂₈Si₂₈H₂₃), in a periodic cell of 11.07 by 11.07 Å at 90° (1.22 nm²) that is 27.5 Å high. The cell's sides and the held atoms' places were set beforehand, with our DFT code, another plane-wave PAW code.", "dft": "Plane-wave PAW DFT in VASP 6.6.1, with a cutoff of 500 eV, a 2×2 mesh of k-points shifted from Γ by 0.5 and 0.5 of a step, Gaussian smearing of 0.01 eV and a dipole correction. Each gas is one molecule in a box, at the same cutoff. The PAW datasets are VASP's F_GW_new, Ge_GW, Ge_d, H_GW, P_h and Si, whose projectors are applied in real space on slabs. Of an element's two, the one with the d shell as valence is for its atoms in the bonds that the search named, those that leave, those bound to N, O or F before the step, and a gas's. Structures were converged on r²SCAN+rVV10's own forces, to 0.03 eV/Å unless a doubt says otherwise, by our optimiser, in which a learned potential only chooses the next point. Each energy is then a single point from a fresh start, with its total moment held at a whole number. Where a closed shell on a slab had orbitals that polarise easily, or a narrow gap, a start with opposed moments was tried too, and a triplet if that won, if the gap was narrow or, in r²SCAN+rVV10, if one atom had filled and empty levels close together. A molecule with a small gap was tried at other total moments. Other methods began from r²SCAN+rVV10's moments, and on a slab kept an open shell's total. The lowest state is given, and that search can miss a lower one. The values in HSE06-D3(BJ), rev-vdW-DF2 and RPBE are such single points on r²SCAN+rVV10's structures, and not those methods' own minima or saddles. RPBE has no dispersion term, so can put a state that dispersion binds, as it does a large adsorbed molecule, far too high. Short launches in RPBE start each run, seed its spins, and print the charges of r²SCAN+rVV10's orbitals, which they then hold still. Their energies and forces, of which VASP can warn, aren't used. HSE06's exact exchange is on VASP's coarser grid (PRECFOCK = Fast), which by an estimate puts about 1% of such cases off by 0.02 to 0.05 eV, or over 10% of a small value.", "search": "Paths were searched with the potential PET-MAD (PET-MAD-S 1.6, learned from r²SCAN without spin), with D3(BJ) added. From 1 choice of reacting atoms it relaxed 112 poses with the bonds half made, tried to climb from 16 of them to saddles, and drove the bonds from 10 other starts, and found 17 paths, repeats included. 5 of the lowest paths were then tried in DFT. The record gives one that runs downhill from the gas if there is one, and otherwise the lowest, preferring those without side reactions. Each saddle has a negative curvature in DFT, and was followed down on both sides. A lower path, or another reaction altogether, may exist. Any barrier between the gas and the path's start wasn't searched for in DFT. Beside those counts, a second search from 40 new starts, with another learned potential, offered DFT two further paths. The path that is given came from it. The lowest product was also sought by a second search, from new starts.", "clusters": "A value “on a cluster” is the slab's in HSE06-D3(BJ), plus the named method's less HSE06-D3(BJ)'s on H9F5Ge3PSi, which is cut from each structure around the reacting atoms, with H on its 8 cut bonds. A gas is its own cluster. Those runs are PySCF's, all-electron and scalar-relativistic (X2C), with density fitting and no counterpoise correction. The functionals are in x2c-TZVPPall with added diffuse functions, and the VV10 and rVV10 terms are evaluated on densities that were converged without them. Whatever the cluster leaves out, such as most of a molecule's binding by dispersion, stays the hybrid's. As a test of the cut, the change from r²SCAN+rVV10 to HSE06-D3(BJ) in the barrier differs by 0.01 eV between cluster and slab, or 2% of that value. In six steps of deposition, ωB97M-V's values on a cluster lay a mean 0.07 eV (6%) from its values on the whole slab in our DFT code, mostly binding more, and 0.19 eV (25%) for one adsorption.", "zero_point_terms": "They are harmonic, from the vibrations of 11 atoms at and around the reacting bonds, with all the others held. DFT's are from central differences of 0.03 Å, which soften the turning of an X–H, so that a free H₂'s or HF's reads up to about 200i cm⁻¹. "}, "known_errors": ["For five abstractions of H from silanes and germane by H or Br atoms in the gas, whose measured activation energies are 0.03 to 0.22 eV, r²SCAN+rVV10 and HSE06-D3(BJ) gave no barrier, and CCSD(T) on r²SCAN+rVV10's paths was 67% too low, so all missed our mark. These checks, and any counts of repeated searches, are from calculations in our DFT code, another code. The quickest 26 of 28 steps that were searched afresh in both codes had the same sort of outcome, though in one a search found only a part of the path. Their r²SCAN+rVV10 barriers and other energies differed by a mean 0.018 eV (under 2%), and by at most 0.05 eV but for two reaction energies (0.13 and 0.28 eV), whose searches probably found different products. The other 2 weren't compared.", "In a random 44 steps with a whole barrier, a harder search from another seed moved that by a mean 0.04 eV (3%), and lowered no highest saddle by over 0.05 eV, but in two it found only a barrier 0.3 or 0.5 eV (5 or 48%) higher. Of eight with a partial or stray path, it lowered one by 1.05 eV (75% of those barriers' mean). Of 11 with no barrier, it gave a saddle in one. ", "Energies are electronic ones, extrapolated to no smearing, with no zero-point, thermal or entropy terms and no spin–orbit coupling. They hold for this slab and coverage, and the slab's size wasn't varied for this case."], "doubts": ["Semilocal DFT spreads an unpaired electron too widely, which usually lowers a radical's barriers, and can remove them.", "The alloy is one random arrangement, with each layer half Ge and every dimer Si–Ge, whereas Ge gathers at a real face."], "reacting_bonds": {"mechanism_searched": "The reacting Ge atom takes F from the molecule, whose rest leaves as a radical.", "site_and_mechanism": "directly", "bonds_to_form": ["Ge52–F81"], "bonds_to_break": ["F81–P80"]}, "outcome": "One saddle was found on the path. The step's largest rise is from the path's start to the products apart.", "values": [{"quantity": "barrier", "definition": "The energy of the saddle less that of the path's start.", "eV": {"r²SCAN+rVV10": 0.84, "HSE06-D3(BJ)": 0.87, "rev-vdW-DF2": 0.73, "RPBE": 0.83, "ωB97M-V on a cluster": 0.84}, "agreement": "The slab's 3 methods with dispersion span 0.14 eV, or 17% of r²SCAN+rVV10's value.", "zero_point_term_to_add_eV": {"r²SCAN+rVV10": -0.06}}, {"quantity": "saddle's energy from the gas", "definition": "The energy of the saddle less that of the reactants apart. It's negative where the saddle lies below the gas's level.", "eV": {"r²SCAN+rVV10": 0.48, "HSE06-D3(BJ)": 0.64, "rev-vdW-DF2": 0.34, "RPBE": 1.08, "ωB97M-V on a cluster": 0.71}, "agreement": "The slab's 3 methods with dispersion agree on the sign, and span 0.30 eV, or 62% of r²SCAN+rVV10's value. RPBE, without dispersion, has the same sign as r²SCAN+rVV10.", "zero_point_term_to_add_eV": {"r²SCAN+rVV10": -0.06}}, {"quantity": "reverse barrier", "definition": "The energy of the saddle less that of the path's end.", "eV": {"r²SCAN+rVV10": 0.23, "HSE06-D3(BJ)": 0.31, "rev-vdW-DF2": 0.2, "RPBE": 0.48, "ωB97M-V on a cluster": 0.35}, "agreement": "The slab's 3 methods with dispersion span 0.11 eV, or 48% of r²SCAN+rVV10's value.", "zero_point_term_to_add_eV": {"r²SCAN+rVV10": 0.0}}, {"quantity": "largest rise", "definition": "Each method's own largest rise from one state to a later one, between the reactants and the products, among the states that it calculated. In r²SCAN+rVV10 it's from the path's start to the products apart.", "eV": {"r²SCAN+rVV10": 1.08, "HSE06-D3(BJ)": 0.98, "rev-vdW-DF2": 0.95, "RPBE": 1.08, "ωB97M-V on a cluster": 0.95}, "agreement": "The slab's 3 methods with dispersion span 0.13 eV, or 12% of r²SCAN+rVV10's value.", "zero_point_term_to_add_eV": {"r²SCAN+rVV10": -0.07}}, {"quantity": "adsorption energy", "definition": "The energy of the path's start less that of the reactants apart. It's negative where the gas binds, before any of its bonds parts. In that state it already has a chemical bond to the surface (Ge52–P80 at 2.77 Å). Only places near the reacting sites were searched.", "eV": {"r²SCAN+rVV10": -0.35, "HSE06-D3(BJ)": -0.23, "rev-vdW-DF2": -0.39, "RPBE": 0.25, "ωB97M-V on a cluster": -0.13}, "agreement": "The slab's 3 methods with dispersion agree on the sign, and span 0.16 eV, or 46% of r²SCAN+rVV10's value. RPBE, without dispersion, has the opposite sign to r²SCAN+rVV10.", "zero_point_term_to_add_eV": {"r²SCAN+rVV10": -0.01}}, {"quantity": "reaction energy", "definition": "The energy of the products apart less that of the reactants apart. It's negative where the step releases energy. The surface after was relaxed from this path's end, and may not be in its lowest form.", "eV": {"r²SCAN+rVV10": 0.72, "HSE06-D3(BJ)": 0.75, "rev-vdW-DF2": 0.56, "RPBE": 0.44, "ωB97M-V on a cluster": 0.81}, "agreement": "The slab's 3 methods with dispersion agree on the sign, and span 0.19 eV, or 26% of r²SCAN+rVV10's value. RPBE, without dispersion, has the same sign as r²SCAN+rVV10.", "zero_point_term_to_add_eV": {"r²SCAN+rVV10": -0.08}}, {"quantity": "reaction energy before anything leaves", "definition": "The energy of the path's end less that of the reactants apart.", "eV": {"r²SCAN+rVV10": 0.25, "HSE06-D3(BJ)": 0.33, "rev-vdW-DF2": 0.14, "RPBE": 0.6, "ωB97M-V on a cluster": 0.36}, "agreement": "The slab's 3 methods with dispersion agree on the sign, and span 0.19 eV, or 76% of r²SCAN+rVV10's value. RPBE, without dispersion, has the same sign as r²SCAN+rVV10.", "zero_point_term_to_add_eV": {"r²SCAN+rVV10": -0.06}}, {"quantity": "desorption energy of what leaves", "definition": "The energy of the products apart less that of the path's end. It includes the surface's relaxation afterwards, and no barrier to it was searched for.", "eV": {"r²SCAN+rVV10": 0.47, "HSE06-D3(BJ)": 0.42, "rev-vdW-DF2": 0.42, "RPBE": -0.15, "ωB97M-V on a cluster": 0.46}, "agreement": "The slab's 3 methods with dispersion agree on the sign, and span 0.05 eV, or 11% of r²SCAN+rVV10's value. RPBE, without dispersion, has the opposite sign to r²SCAN+rVV10.", "zero_point_term_to_add_eV": {"r²SCAN+rVV10": -0.01}}], "rate_constants": {"about": "log₁₀ of rates in s⁻¹ over one saddle at one site, by harmonic transition-state theory. Each takes its method's energies, and r²SCAN+rVV10's quantum vibrations of the atoms that the zero-point terms cover, with those under 50 cm⁻¹ raised to that. The spread is that of the methods with dispersion. It isn't the whole error, since tunnelling, other paths, anharmonic motion and the other atoms' entropy are left out. None is given where a barrier is too low for the theory, or from a molecule that the method binds by under 3kT. They haven't been checked against measurements, and aren't rates of growth or etching.", "tables": [{"of": "From the gas over the saddle. It's for a free site and an ideal gas at 1 Torr, and holds while adsorbed molecules mostly desorb again. None is given where they would mostly fill the site. The products lie above this saddle, so the whole step can be far slower.", "rates": [{"celsius": 25, "log10_per_second": {"r²SCAN+rVV10": -6.4, "HSE06-D3(BJ)": -9.0, "rev-vdW-DF2": -4.0, "RPBE": -16.5, "ωB97M-V on a cluster": -10.2}, "spread_in_decades": 6.2}, {"celsius": 250, "log10_per_second": {"r²SCAN+rVV10": -2.8, "HSE06-D3(BJ)": -4.3, "rev-vdW-DF2": -1.5, "RPBE": -8.6, "ωB97M-V on a cluster": -5.0}, "spread_in_decades": 3.5}, {"celsius": 600, "log10_per_second": {"r²SCAN+rVV10": -0.7, "HSE06-D3(BJ)": -1.5, "rev-vdW-DF2": 0.2, "RPBE": -4.1, "ωB97M-V on a cluster": -1.9}, "spread_in_decades": 2.1}]}, {"of": "From the path's start over the saddle. The molecule can desorb instead, so this doesn't rank gases by how readily they react. The products lie above this saddle, so the whole step can be far slower.", "rates": [{"celsius": 25, "log10_per_second": {"r²SCAN+rVV10": -0.6, "HSE06-D3(BJ)": -1.1, "rev-vdW-DF2": 1.2, "RPBE": null, "ωB97M-V on a cluster": -0.6}, "spread_in_decades": 2.3}, {"celsius": 250, "log10_per_second": {"r²SCAN+rVV10": 5.3, "HSE06-D3(BJ)": 5.0, "rev-vdW-DF2": 6.3, "RPBE": null, "ωB97M-V on a cluster": 5.3}, "spread_in_decades": 1.3}, {"celsius": 600, "log10_per_second": {"r²SCAN+rVV10": 8.5, "HSE06-D3(BJ)": 8.3, "rev-vdW-DF2": 9.1, "RPBE": null, "ωB97M-V on a cluster": null}}]}, {"of": "Backwards from the path's end over the saddle. The molecule can desorb instead, so this doesn't rank gases by how readily they react.", "rates": [{"celsius": 25, "log10_per_second": {"r²SCAN+rVV10": 8.0, "HSE06-D3(BJ)": 6.7, "rev-vdW-DF2": 8.4, "RPBE": null, "ωB97M-V on a cluster": 6.0}, "spread_in_decades": 2.4}, {"celsius": 250, "log10_per_second": {"r²SCAN+rVV10": 9.7, "HSE06-D3(BJ)": 8.9, "rev-vdW-DF2": 9.9, "RPBE": null, "ωB97M-V on a cluster": 8.5}, "spread_in_decades": 1.4}, {"celsius": 600, "log10_per_second": {"r²SCAN+rVV10": 10.5, "HSE06-D3(BJ)": 10.1, "rev-vdW-DF2": 10.7, "RPBE": null, "ωB97M-V on a cluster": 9.9}, "spread_in_decades": 0.8}]}]}, "notes": ["A separate search over sites and conformers found no product of this equation alone that lies more than 0.05 eV below this path's."], "states": {"about": "All of these are r²SCAN+rVV10's, unless a key names another method. An atom's number is its place in the cell, and a bonded neighbour is any atom within about 1.3 times the sum of the covalent radii, which at a saddle can be a mere contact. Energies count from the surface before the step, with any arriving gas far away. An imaginary wavenumber is from DFT's curvature along a direction that the optimiser's model gave, so its size is roughly a lower limit. Stiff vibrations are the harmonic ones above 1300 cm⁻¹, of the atoms around the reacting bonds alone. An atom's moment is that within its Voronoi cell. A slab's gap and edges are those of the whole thin slab at its k-points, surface states and underside included, so they aren't the material's own. Those points omit Γ, so they can overstate even the slab's gap, and serve only to compare states. Where a molecule has no bound empty level, its LUMO is a state of its box. The dipole is the whole cell's, and is positive where its positive end is on top. Bader's charges are left out where their basins were doubtful, and on a slab with covalent bonds between like atoms, where their signs can mislead. Hirshfeld's are on another scale, and are usually several times smaller. ", "in_order": [{"state": "the surface before the step", "is": "a minimum", "stiff_vibrations_per_cm": [2156], "bonded_neighbours_Å": {"Ge52": "Ge44 2.45, Ge45 2.45, Si49 2.46"}, "hirshfeld_charges_e": {"Ge52": 0.01}, "moments_muB": {"cell": 1.0, "Ge52": 0.59}, "gap_eV": {"r²SCAN+rVV10": 0.89, "HSE06-D3(BJ)": 1.24}, "band_edges_from_the_vacuum_eV": {"r²SCAN+rVV10": {"highest_filled": -4.99, "lowest_empty": -4.1}, "HSE06-D3(BJ)": {"highest_filled": -5.15, "lowest_empty": -3.92}}, "dipole_e_Å": -0.01}, {"state": "the arriving gas", "is": "a molecule of PF₅", "lengths_Å": {"F81–P80": 1.54}, "bonded_neighbours_Å": {"P80": "F81 1.54, F84 1.54, F83 1.54, F85 1.58, F82 1.58", "F81": "P80 1.54"}, "hirshfeld_charges_e": {"P80": 0.65, "F81": -0.1}, "homo_lumo_gap_eV": {"r²SCAN+rVV10": 9.72, "HSE06-D3(BJ)": 10.9}}, {"state": "the path's start", "is": "a minimum", "energy_eV": -0.35, "lengths_Å": {"Ge52–F81": 3.0, "F81–P80": 1.59}, "stiff_vibrations_per_cm": [2174], "bonded_neighbours_Å": {"Ge52": "Ge44 2.43, Ge45 2.44, Si49 2.46, P80 2.77", "P80": "F83 1.55, F82 1.59, F81 1.59, F85 1.60, F84 1.60, Ge52 2.77", "F81": "P80 1.59"}, "hirshfeld_charges_e": {"Ge52": 0.04, "P80": 0.52, "F81": -0.15}, "moments_muB": {"cell": 1.0, "Ge52": 0.32, "P80": 0.15}, "gap_eV": {"r²SCAN+rVV10": 0.45, "HSE06-D3(BJ)": 0.8}, "dipole_e_Å": -0.43, "other_bonds_since_the_reactants": "Ge52–P80 formed"}, {"state": "the saddle", "is": "a saddle", "energy_eV": 0.48, "lengths_Å": {"Ge52–F81": 1.96, "F81–P80": 1.99}, "angles_deg": {"P80–F81–Ge52": 91}, "stiff_vibrations_per_cm": [2177], "bonded_neighbours_Å": {"Ge52": "F81 1.96, Ge45 2.44, Ge44 2.47, Si49 2.44", "P80": "F83 1.55, F84 1.58, F82 1.61, F85 1.64, F81 1.99", "F81": "Ge52 1.96, P80 1.99"}, "hirshfeld_charges_e": {"Ge52": 0.14, "P80": 0.48, "F81": -0.17}, "moments_muB": {"cell": 1.0, "P80": 0.44, "F81": 0.11}, "gap_eV": {"r²SCAN+rVV10": 1.32, "HSE06-D3(BJ)": 1.76}, "dipole_e_Å": -0.41}, {"state": "the path's end", "is": "a minimum", "energy_eV": 0.25, "lengths_Å": {"Ge52–F81": 1.81, "F81–P80": 2.47}, "stiff_vibrations_per_cm": [2170], "bonded_neighbours_Å": {"Ge52": "F81 1.81, Ge44 2.44, Ge45 2.45, Si49 2.46", "P80": "F83 1.55, F84 1.56, F82 1.60, F85 1.64", "F81": "Ge52 1.81"}, "hirshfeld_charges_e": {"Ge52": 0.17, "P80": 0.52, "F81": -0.23}, "moments_muB": {"cell": 1.0, "P80": 0.55, "F82": 0.15, "F85": 0.14}, "gap_eV": {"r²SCAN+rVV10": 1.59, "HSE06-D3(BJ)": 1.97}, "dipole_e_Å": -0.36}, {"state": "the surface after the step", "is": "a minimum", "lengths_Å": {"Ge52–F81": 1.77}, "stiff_vibrations_per_cm": [2168], "bonded_neighbours_Å": {"Ge52": "F81 1.77, Ge44 2.44, Ge45 2.45, Si49 2.46", "F81": "Ge52 1.77"}, "hirshfeld_charges_e": {"Ge52": 0.18, "F81": -0.26}, "gap_eV": {"r²SCAN+rVV10": 1.65, "HSE06-D3(BJ)": 2.04}, "band_edges_from_the_vacuum_eV": {"r²SCAN+rVV10": {"highest_filled": -5.38, "lowest_empty": -3.73}, "HSE06-D3(BJ)": {"highest_filled": -5.6, "lowest_empty": -3.57}}, "dipole_e_Å": -0.22}, {"state": "the leaving gas", "is": "a molecule of PF₄", "bonded_neighbours_Å": {"P80": "F83 1.55, F84 1.55, F82 1.61, F85 1.61"}, "hirshfeld_charges_e": {"P80": 0.54}, "moments_muB": {"molecule": 1.0, "P80": 0.6, "F82": 0.17, "F85": 0.17}, "homo_lumo_gap_eV": {"r²SCAN+rVV10": 2.86, "HSE06-D3(BJ)": 3.7}}]}, "structures": {"about": "Positions in Å of the reacting groups and the atoms that hold them, with the vacuum along +z. The minima and saddles are r²SCAN+rVV10's. The slab is periodic in its plane, so two bonded atoms may be printed a cell apart.", "the path's start": "Ge44 6.80 1.39 13.91; Ge45 9.65 4.24 13.83; Si49 6.05 5.09 15.12; Ge52 7.75 3.32 15.05; P80 8.76 2.24 17.39; F81 8.78 3.78 17.82; F82 7.22 2.16 17.79; F83 9.33 1.67 18.72; F84 8.62 0.84 16.64; F85 10.18 2.45 16.67", "the saddle": "Ge44 6.81 1.39 13.97; Ge45 9.66 4.25 13.83; Si49 5.99 5.14 15.11; Ge52 7.72 3.41 15.05; P80 8.52 1.64 17.08; F81 8.30 3.61 16.91; F82 7.01 1.62 17.65; F83 9.14 1.86 18.48; F84 8.62 0.06 16.99; F85 9.96 1.87 16.34", "the path's end": "Ge44 6.81 1.40 13.93; Ge45 9.67 4.25 13.85; Si49 6.03 5.11 15.12; Ge52 7.74 3.35 15.06; P80 8.04 0.76 17.85; F81 8.21 2.97 16.77; F82 7.36 1.54 19.07; F83 9.48 1.13 18.25; F84 7.89 -0.66 18.48; F85 8.51 0.19 16.38"}, "run_times": ["search for the step's paths with the learned potential PET-MAD and D3(BJ) (85 atoms): 2,375 s on 16 vCPUs (AMD EPYC).", "starts for a second search with the learned potential PET-MAD and D3(BJ) (85 atoms): 301 s on 8 vCPUs (AMD EPYC).", "searches for saddles and their ends with a learned potential, and not DFT (85 atoms): 36 s on one shared H100.", "single points on a second search's paths with the learned potential PET-MAD and D3(BJ) (85 atoms): 89 s on 4 vCPUs (AMD EPYC).", "search for the lowest product with the learned potential PET-MAD and D3(BJ) (85 atoms): 136 s on 16 vCPUs (AMD EPYC).", "first guesses at the step's saddles with the learned potential PET-MAD and D3(BJ) (85 atoms): 302 s on 16 vCPUs (AMD EPYC).", "relaxations with a learned potential, and not DFT (80 atoms): 24 s on one shared H100.", "checks of the proposed structures with the learned potential PET-MAD and D3(BJ) (85 atoms): 31 s on 8 vCPUs (Intel Xeon).", "single points of a molecule or a capped cluster in HSE06-D3(BJ), ωB97M-V, r²SCAN+rVV10, in a triple-zeta basis, in PySCF, 4 runs (5 to 14 atoms): 47 to 225 s each on 8 vCPUs (AMD EPYC, Intel Xeon).", "single points of a molecule or a capped cluster in HSE06-D3(BJ), ωB97M-V, r²SCAN+rVV10, in a triple-zeta basis, in PySCF, 3 runs (19 atoms): 420 to 494 s each on 16 vCPUs (Intel Xeon)."]}